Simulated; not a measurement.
{"material": "amorphous Si₆₆B₂₇Ba₇ oxynitride with 19% N", "nominal_atomic_percent": {"B": 10.23, "Ba": 2.65, "N": 11.8, "O": 50.31, "Si": 25.01}, "how_its_cells_were_made": "The learned potential PET-MAD-S 1.6 cooled 6 melts of about 100 atoms (starting temperature 3900 to 4500 K) at 110 to 120 K/ps, with its pressure corrected to DFT's, to 45% of their starting temperature, and then to 300 K in a few ps. VASP, in r²SCAN+rVV10 without spin, then relaxed each glass's atoms and volume at 0 K. Springs kept the hot anions from pairing. So fast a quench leaves more disorder than a real glass has, and the composition may really crystallise or unmix.", "caution": "Some of these results are doubtful; see the notes after them.", "cells": 6, "density": {"method": "The volume that VASP's r²SCAN+rVV10 gave after the learned potential's quench.", "known_error": "It was 4% from the measured density (root mean square) in 45 oxide glasses and dense films.", "g_per_cm3": 2.56}, "thermal_conductivity": {"method": "Calculated by the harmonic theory of Allen and Feldman, in r²SCAN+rVV10 without spin, by our plane-wave PAW DFT code. That relaxed each cell's atoms again at its volume, to 0.003 eV/Å, and found its force constants by perturbation theory, at 500 eV and Γ. They were interpolated to 4×4×4 wavevectors, with the long-ranged forces of the Born charges. A mode's diffusivity sums its couplings to the others by the heat flux, and we gave that sum's delta function a Gaussian's standard deviation of 1.6 to 1.7 meV, which is four spacings of the lower half of the modes. The modes have Bose–Einstein statistics, and the structure is frozen at every temperature. Anharmonicity, the long free paths of sound waves, any electrons' heat and a film's interfaces are left out.", "known_error": "It usually reads low, and it failed its check on films. For about 55 bulk oxide glasses at room temperature, it gave a median 0.8 of the measured value, and 0.65 to 1.1 for eight in ten. About a quarter of those were measured as diffusivities, which we multiplied by our own heat capacities. For 19 oxide and nitride films the median was 0.8 too, but that range was 0.5 to 1.6, and it predicted the changes between one laboratory's films no better than assuming none. In–Zn and In–Ga–Zn oxides read 0.45 to 0.75, and no oxide of Hf or Zr could be checked. Other temperatures are nearly unchecked, and the cold values can be much lower still, as Si₃N₄'s was at 100 K.", "numerical_tests": "In tests on three to fourteen oxide cells each, other k-points, a higher cutoff or HSE06 moved the value at 300 K by under 2%. Twice the atoms moved Al₂O₃'s by 2%, and SiO₂'s by −1 ± 8%. VASP's force constants, with our own sum, agreed within 3% in two cells.", "at_300_k_w_per_m_k": 0.776, "its_standard_error_over_the_cells": 0.03, "by_cell_at_300_k_w_per_m_k": {"1": 0.724, "2": 0.779, "3": 0.726, "4": 0.748, "5": 0.905, "6": 0.771}, "thermal_diffusivity_at_300_k_mm2_per_s": 0.455, "by_temperature_w_per_m_k": {"100 K": 0.366, "150 K": 0.52, "200 K": 0.631, "250 K": 0.713, "300 K": 0.776, "400 K": 0.863, "500 K": 0.919, "600 K": 0.956}}, "minimum_thermal_conductivity": {"method": "Cahill and Pohl's formula, for comparison, with the speeds of sound from Voigt's averages of VASP's r²SCAN+rVV10 elastic constants. For those a learned potential proposed how the ions follow a strain.", "known_error": "For about 75 oxides and nitrides, the value at 300 K was a median 1.0 times the measured one, and 0.7 to 1.6 for eight in ten. Such cells' Young's moduli average about a fifth under the measured ones, so the speeds are probably a tenth low.", "longitudinal_and_transverse_speeds_km_per_s": [5.73, 3.3], "at_300_k_w_per_m_k": 1.0, "at_high_temperature_w_per_m_k": 1.2}, "thermodynamics": {"method": "Our harmonic sums over the same r²SCAN+rVV10 modes of our DFT code, at constant volume.", "known_error": "They weren't checked against measurements. They leave out anharmonicity, expansion, the glass transition and the configurational entropy.", "heat_capacity_j_per_g_k": {"100 K": 0.241, "150 K": 0.372, "200 K": 0.486, "250 K": 0.584, "300 K": 0.668, "400 K": 0.798, "500 K": 0.889, "600 K": 0.953}, "vibrational_entropy_at_300_k_j_per_k_and_mole_of_atoms": 13.9, "zero_point_energy_mev_per_atom": 109.0}, "vibrations": {"method": "Our sums over the same harmonic r²SCAN+rVV10 modes and Allen–Feldman diffusivities of our DFT code, with the cells pooled. A participation ratio is 1 where all atoms share a mode's energy equally.", "known_error": "They weren't checked against measurements. In four cells of various glasses, VASP's wavenumbers agreed within about 5 cm⁻¹ (root mean square). So small a cell describes the lowest band poorly, and overstates a localised mode's participation ratio.", "columns": ["per cent of the modes", "their mean diffusivity in mm²/s", "per cent of the conductivity at 300 K", "their mean participation ratio at Γ", "per cent of the infrared intensity at Γ, by the Born charges of every cell"], "by_wavenumber_per_cm": {"0 to 100": [6.7, 0.661, 16.7, 0.19, 0.3], "100 to 200": [11.2, 0.62, 25.3, 0.43, 0.5], "200 to 300": [10.6, 0.557, 20.2, 0.44, 0.7], "300 to 400": [11.5, 0.456, 15.9, 0.46, 2.8], "400 to 500": [10.4, 0.35, 9.6, 0.41, 7.0], "500 to 600": [6.4, 0.253, 3.6, 0.34, 3.3], "600 to 700": [6.8, 0.254, 3.1, 0.27, 3.5], "700 to 800": [6.5, 0.247, 2.3, 0.29, 5.0], "800 to 900": [5.8, 0.146, 1.0, 0.21, 9.0], "900 to 1000": [5.3, 0.126, 0.6, 0.14, 14.6], "1000 to 1100": [6.9, 0.205, 0.9, 0.18, 20.5], "1100 to 1200": [5.3, 0.219, 0.5, 0.16, 11.8], "1200 to 1300": [2.5, 0.151, 0.1, 0.09, 5.7], "1300 to 1400": [2.0, 0.121, 0.1, 0.07, 6.6], "1400 to 1500": [1.5, 0.118, 0.0, 0.05, 4.7], "1500 to 1600": [0.3, 0.049, 0.0, 0.03, 0.9], "1800 to 1900": [0.1, 0.036, 0.0, 0.02, 0.4], "1900 to 2000": [0.3, 0.054, 0.0, 0.02, 1.9], "2000 to 2100": [0.2, 0.071, 0.0, 0.02, 0.9]}}, "dielectric_response": {"method": "Perturbation theory in r²SCAN+rVV10 by our DFT code, on a shifted 2×2×2 mesh, with the ions' part from the harmonic modes at Γ. One soft mode can dominate that part in a cell, so these are medians over every cell.", "known_error": "These weren't themselves checked against measurements. In 356 oxide cells both constants were a median 2% above those of a method in VASP, whose static constant erred by about 25% against measured oxides. That one was 1.6 to 1.8 times too high for five of nine films with much La or Zr, and only 0.4 to 0.6 of the four highest measured constants, those of Nb₂O₅, SrTa₂O₆, LaLuO₃ and a bismuth borate.", "electronic_dielectric_constant": 2.49, "static_dielectric_constant": 5.46, "mean_born_charges_e": {"B": 2.06, "Ba": 2.56, "N": -1.95, "O": -1.7, "Si": 3.21}}, "notes_on_the_results": {"caution": ["In these cells, as last relaxed in r²SCAN+rVV10 by our DFT code, boron has only two neighbours within 2 Å at 9 of 61 sites. The learned potential's fast quench often leaves such atoms, which a real glass needn't have. In r²SCAN+rVV10, cells with them typically have a harmonic mode at 1,800 to 2,100 cm⁻¹, which cells without them lack."]}, "run_times": ["r²SCAN+rVV10 relaxation, perturbation theory with a field and Allen–Feldman sums in our DFT code, 6 runs (98 to 101 atoms): 297 to 455 s each on 16 vCPUs (AMD EPYC)."]}